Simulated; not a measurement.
{"film": "amorphous InGaZnO₄ of low density (5.24 g/cm³)", "defect": "one added H", "series": "Added H atoms in amorphous InGaZnO₄ of low density (5.24 g/cm³), from site to site", "method": "Plane-wave PAW DFT in our DFT code, at the one k-point (¼, ¼, ¼) and at the film's own fixed lattice. r²SCAN found the structures, with the middle of a smooth cutoff at 330 eV in the searches and then at 540 eV. HSE06, DD-PBE0 and HISS are single points at those structures, at 510 eV. DD-PBE0 has 1/ε∞ = 0.307 of exact exchange, by the film's calculated ε∞, and HISS is a double range-separated hybrid. An even number of electrons was relaxed without spin, and then tested for a lower magnetic state in r²SCAN, but in the hybrids only at saddles with a narrow gap. \"HSE06, relaxed\" is no single point, but has each structure converged again in HSE06. At each charge DFT relaxed starting structures about the site, and for a full shell that stayed there a learned potential proposed more. The lowest form at the site was taken, which needn't be the lowest in the cell. Where hops were searched, it then settled, step by step, into any lower minimum that it reaches with its electrons kept, either over less than 0.2 eV or, if that minimum is no hop away, by a way no higher than its lowest hop. Values are for the settled form unless they say otherwise. H was searched throughout one sphere, of radius 3.5 Å about an O, so its forms lie at different places. At +1 it's a hydroxyl. At −1 it was searched as H⁻ on metal, and separately as a hydroxyl beside two electrons that metals trap within 4.2 Å of the H, and a level takes the lower of those in each method unless it says otherwise. That second search mostly began by drawing two metals together as the O between them made way. It had no learned potential, hops or settling, so how fast its form arises is unknown, and charge 0 wasn't started from it. A formation energy has the Fermi level at the conduction edge, counts O from ½O₂ and H from ½H₂ at rest, and has Kumagai and Oba's correction for a charge's images. A level (q/q′) is the Fermi level at which those charges tie. Levels are counted from the same method's conduction edge in the perfect cell, with its atoms at rest, so a negative one is in the gap and a positive one in the band. That edge is at Γ, from a 2×2×2 mesh. Electrons that spread over more than a quarter of the atoms are the band's, and give no value. Atoms' shares and charges, lengths and harmonic wavenumbers are r²SCAN's. A free energy adds the ideal gas and three modes for each atom that comes or goes, and no other change in the film's vibrations or edges. To see whether the glass itself had relaxed, each full shell's form was undone, with any missing O put back in the best of up to 25 holes. A form one hop away wasn't, and may include such a gain. It's the end of one of the lowest few hops, and others may end lower. In, Ga and Zn count as bonded to O within 2.65, 2.35 and 2.5 Å, and to H within 2.45, 2.2 and 2.25. A bond to O is broken or made if it passes that by 0.15 Å on both sides. Coordinates are in Å from the O, the vacant site, the H or the middle of two H.", "film's_making": "The film is modelled by 8 cubic, periodic and stoichiometric cells of 168 atoms, with no surface and no hydrogen of their own. A learned potential cooled each from a melt, at 10 K/ps from 1,900 to 700 K, in a swollen box that it then released, which left it less dense, with wider voids. r²SCAN relaxed the cells to zero pressure, though a cube keeps a shear stress of about 1 GPa, and aged them: it put a vacancy (neutral, and +2) or a proton at each O, or a hydride beside each metal atom, relaxed, undid that and relaxed again, and kept any form that was over 0.04 eV lower with no O–O or metal–metal bond. A wider search can still find lower ones. A sputtered or ALD film isn't made so, and its structure may differ.", "known_errors": "At 34 sites r²SCAN's search was repeated with twice the effort and another seed. Of their 60 forms, 49 kept their energy within 0.05 eV. Seven came out lower, by up to 0.4 eV (about 30% of r²SCAN's gap), and four higher, by up to 0.75. Forms in five compositions were relaxed again in cells eight times as large, in r²SCAN at the lower cutoff and with no new search. Some bare vacancies then gave their electrons to the band, and fell by 0.4 to 1.5 eV (30% of r²SCAN's gap or more), so the small cell can hold forms that a film wouldn't. They were all three neutral ones whose filled level lay within 0.3 eV of the conduction edge, three of 13 from there to 0.7, and seven of nine at +1 within 0.6, but none of 13 deeper forms. With electrons kept at the defect, 39 levels moved by 0.05 eV (root mean square; 4% of that gap), and 81 formation energies by 0.06, but 20 others, in which more than five atoms move over 0.5 Å, by 0.18 (15%). At the same structures, 16 r²SCAN levels differed in VASP by 0.04 eV, and 40 formation energies by 0.07 (root mean squares; 3 and 5% of the gap). From each method's conduction edge, 29 levels lay on average 0.57 eV higher in r²SCAN than in the RPA with G₀W₀'s edge, and 0.40 higher in HSE06 (19 and 14% of G₀W₀'s gap). DD-PBE0's and HISS's differed from the RPA's by 2 and 5% of it (root mean squares), though their gaps are 17% wider. Those tests were made before the hydroxyl was searched at −1. With about twice the starts its energy stayed within 0.05 eV at 17 of 24 sites, fell at six, by up to 0.3 eV (about 25% of r²SCAN's gap), and rose at one, by 0.4. A site then also starts from the whole cell's other minima, which lowered about one in eight, by a median of 0.3 eV and up to 1.2. Others may be missed by as much. In cells eight times as large, 20 forms with two electrons trapped beside one H were relaxed again too. Five of the nine whose filled level lay over r²SCAN's conduction edge or within 0.3 eV of it gave them to the band, but none of 11 deeper ones. With their electrons kept, their levels moved by 0.05 eV (root mean square; 3% of r²SCAN's gap). With the hydroxyl, 13 r²SCAN levels differed in VASP by 0.02 eV (2% of the gap), and 11 lay on average 0.57 eV over the RPA's, HSE06's 0.36 over, DD-PBE0's 0.04 under and HISS's 0.06 over (19, 12, 1 and 2% of G₀W₀'s gap). The correction for images puts its whole charge at the H, which by a model of two point charges lowers its level by about 0.02 eV.", "lab_check": "We found no measured thermodynamic level or formation energy of this defect in an amorphous film, so those and their trends with composition are unchecked. r²SCAN and HSE06 make H a shallow donor in crystalline ZnO, In₂O₃ and β-Ga₂O₃, as H or muonium is observed to be, while DD-PBE0 and HISS put its (+1/−1) level 0.3 eV under β-Ga₂O₃'s conduction edge. In dense amorphous InGaZnO₄ each method makes the lowest H⁺ stabler than the lowest H⁻ up to the conduction edge, in all eight cells, and in HSE06 no neutral atom was stable at any of 58 sites, as measured carriers and muons imply. A hydroxyl beside two trapped electrons, which was searched after that check, is stabler than the cell's lowest H⁺ at the edge in one of them in DD-PBE0 and HISS, and in none in r²SCAN or HSE06. With no bar set, H⁻'s filled level there (at the 50 or so sites where it stood out from the valence band) was on average 27% shallower in HSE06 than a measured state that grows with H but may be OH's, and 3 to 6% deeper in HISS and DD-PBE0. Five of hydrogen's harmonic wavenumbers in crystalline ZnO and In₂O₃ were 5.3% from measured ones in r²SCAN (root mean square, with the stretches' anharmonicity taken out), which just misses our bar of 5%. HSE06's gap of amorphous InGaZnO₄ is 21% under measured ones, and DD-PBE0's and HISS's are 8 to 9% over.", "cell": {"atoms": "In24 Ga24 Zn24 O96", "side_Å": 13.11, "film's_density_g/cm³": 5.24}, "site": "cell 2, site 98, an O that was chosen at random, apart from its cell's others", "cell's_gap_eV": {"r²SCAN": 1.27, "HSE06": 2.42, "DD-PBE0": 3.67, "HISS": 3.29, "HSE06, relaxed": 2.49}, "calculated_static_permittivity_in_the_correction": 10.0, "charges": [{"charge": "+1", "starting_structures": "57, of which 9 went to another place or bonding", "hydrogen_is": "a hydroxyl", "hydrogen": [{"nearest_O_Å": 0.967, "next_O_Å": 2.72, "between_those_O_Å": 3.22, "nearest_O's_metals": "In at 2.14 Å (6 O), In at 2.17 Å (5 O)", "Bader_charge_e": 0.57}], "from_the_chosen_site_Å": 3.2, "film's_change": {"furthest_move": "Zn by 0.98 Å", "move_over_0.5_Å": "1 Zn and 3 O", "bonds_broken": "3 Zn–O", "bonds_made": "1 In–O and 2 Zn–O"}, "atoms_within_3.5_Å_xyz": "H 0.00 0.00 0.00; O 0.13 -0.95 0.11; In -0.26 -1.95 -1.74; In -1.51 -1.99 1.08; O 2.31 1.35 -0.51; O -2.67 -0.22 1.16; O -1.50 2.54 -0.38; O 1.49 -1.06 -2.40; Ga -2.39 1.60 0.95; O 1.43 1.05 2.53; Ga 2.68 0.94 1.24; Zn 2.85 -0.52 -1.14; O -1.54 -0.54 -2.68; O -2.40 -2.30 -0.80", "H's_wavenumbers_cm⁻¹": [3748, 760, 665], "formation_energy_eV": {"r²SCAN": -0.84, "HSE06": -0.58, "DD-PBE0": -0.07, "HISS": -0.21, "HSE06, relaxed": -0.5}, "of_which_the_images'_correction_in_r²SCAN_eV": 0.13}, {"charge": "0", "searched_without": "any start from the hydroxyl beside trapped electrons, which with one electron may be a form too, and the lowest", "starting_structures": "2, of which 2 gave electrons to the conduction band", "no_form": "r²SCAN found none here, and the hybrids weren't tried."}, {"charge": "−1", "searched_as": "H⁻ on metal", "starting_structures": "45, of which 6 went to another place or bonding and 1 gave electrons to the conduction band", "hydrogen_is": "H on metal", "hydrogen": [{"nearest_O_Å": 2.742, "its_metals": "Zn at 1.64 Å (3 O), In at 1.96 Å (5 O)", "Bader_charge_e": -0.46}], "from_the_chosen_site_Å": 2.65, "film's_change": {"furthest_move": "O by 1.62 Å", "move_over_0.5_Å": "1 O", "bonds_broken": "1 Zn–O", "bonds_made": "1 Zn–O"}, "atoms_within_3.5_Å_xyz": "H 0.00 0.00 0.00; Zn -0.39 -0.51 1.51; In -0.83 1.38 -1.11; O -2.31 -0.17 -1.47; O 0.92 -2.04 1.59; O 0.87 0.96 -2.42; O 0.36 2.79 -0.12; O -2.35 -0.71 1.43; O 1.79 -1.69 -1.53; Ga 2.09 -2.05 0.22; O -0.05 0.92 2.83; Ga 2.32 -0.02 -2.03; O -2.17 2.45 0.33; O 3.10 0.95 -0.61; In -0.19 2.74 1.87; Ga -3.04 -1.37 -0.21; Zn 2.25 2.57 -0.01", "H's_wavenumbers_cm⁻¹": [1616, 880, 578], "highest_filled_Kohn–Sham_level_with_over_8%_on_H,_where_near_or_over_the_valence_edge_eV": {"r²SCAN": -1.1, "HSE06": -1.98, "DD-PBE0": -3.19, "HISS": -2.79, "HSE06, relaxed": -2.04}, "formation_energy_eV": {"r²SCAN": 1.29, "HSE06": 1.21, "DD-PBE0": 0.71, "HISS": 0.91, "HSE06, relaxed": 1.16}, "of_which_the_images'_correction_in_r²SCAN_eV": 0.15, "a_lower_form_one_hop_away": {"hop": "H moves among the metals", "barrier_in_r²SCAN_eV": 1.63, "formation_energy_eV": {"r²SCAN": 1.23, "HSE06": 1.03, "DD-PBE0": 0.5, "HISS": 0.62, "HSE06, relaxed": 0.97}}, "to_add_for_a_free_energy_eV": {"for its H, against 0.05 bar of H₂": {"100 °C": 0.3, "250 °C": 0.42}}}, {"charge": "−1", "searched_as": "a hydroxyl beside two trapped electrons", "starting_structures": "93, of which 8 went to another place or bonding, 24 gave electrons to the conduction band and 7 trapped their charge elsewhere in the film", "hydrogen_is": "a hydroxyl", "hydrogen": [{"nearest_O_Å": 0.967, "next_O_Å": 2.83, "between_those_O_Å": 3.37, "nearest_O's_metals": "Zn at 2.15 Å (5 O), In at 2.21 Å (6 O), In at 2.31 Å (5 O)", "Bader_charge_e": 0.58}], "trapped_electrons": {"of_the_highest_filled_level": "In with 3 O has 26% (and gains 0.79 e), In with 5 O has 10% (and gains 0.32 e)", "closest_of_those_metals": "In–In at 2.74 Å, against 3.49 in the perfect film"}, "from_the_chosen_site_Å": 2.92, "film's_change": {"furthest_move": "O by 1.62 Å", "move_over_0.5_Å": "5 O, 1 In and 1 Zn", "bonds_broken": "2 In–O and 2 Zn–O", "bonds_made": "1 In–O, 1 Ga–O and 2 Zn–O"}, "atoms_within_3.5_Å_xyz": "H 0.00 0.00 0.00; O 0.34 -0.87 -0.26; Zn 2.26 -0.59 -1.20; In -1.08 -2.35 0.80; In -0.53 -1.56 -2.18; O 1.37 1.27 2.13; O 2.18 1.58 -0.89; O -1.77 -0.88 2.05; O -2.98 0.38 -0.06; Ga 2.65 1.22 0.84; O -2.30 -2.00 -1.00; O 1.32 -0.81 -2.85; Ga -2.51 2.08 0.39; O -1.73 -0.07 -2.94; O 3.45 -0.45 0.35", "H's_wavenumbers_cm⁻¹": [3744, 779, 650], "trapped_electrons'_Kohn–Sham_level_eV": {"r²SCAN": -0.34, "HSE06": -0.94, "DD-PBE0": -1.99, "HISS": -1.42, "HSE06, relaxed": -1.12}, "formation_energy_eV": {"r²SCAN": 0.51, "HSE06": 0.23, "DD-PBE0": -0.26, "HISS": -0.04, "HSE06, relaxed": 0.18}, "of_which_the_images'_correction_in_r²SCAN_eV": 0.11, "relaxed_at_+1,_in_r²SCAN_at_the_lower_cutoff": {"over_the_form_given_at_+1_eV": 0.01, "film's_furthest_atom_from_its_first_place_Å": 0.88}}], "level_(+1/−1)_from_the_conduction_edge_eV": {"r²SCAN": 0.68, "HSE06": 0.41, "DD-PBE0": -0.09, "HISS": 0.09, "HSE06, relaxed": 0.34}, "that_level_with_each_form_at_−1_eV": {"searched as H⁻ on metal": {"r²SCAN": 1.06, "HSE06": 0.9, "DD-PBE0": 0.39, "HISS": 0.56, "HSE06, relaxed": 0.83}, "searched as a hydroxyl beside two trapped electrons": {"r²SCAN": 0.68, "HSE06": 0.41, "DD-PBE0": -0.09, "HISS": 0.09, "HSE06, relaxed": 0.34}}, "that_level_with_the_lower_forms_one_hop_away_eV": {"r²SCAN": 0.68, "HSE06": 0.41, "DD-PBE0": -0.09, "HISS": 0.09, "HSE06, relaxed": 0.34}, "stable_charge_at_the_conduction_edge,_before_any_hop": {"r²SCAN": "+1", "HSE06": "+1", "DD-PBE0": "−1", "HISS": "+1", "HSE06, relaxed": "+1"}, "those_methods_agree_on_it": false, "notes": ["In the second form at −1, the film doesn't go back once the defect is undone, but in r²SCAN stays 1.95 eV over where it began."], "note_on_the_runs": "A run of rough relaxations has up to four, with the time of all and the steps of the longest.", "run_times": ["rough r²SCAN relaxations of a search, in our DFT code, 32 runs (168 to 169 atoms): 63 to 653 s each on 8 vCPUs (AMD EPYC, Intel Xeon).", "relaxations with a learned potential, and not DFT, 2 runs (169 atoms): 8 s each on one shared H100.", "r²SCAN relaxation and single point, in our DFT code, 5 runs (168 to 169 atoms): 178 to 273 s each on 8 vCPUs (AMD EPYC, Intel Xeon).", "single points in HSE06, DD-PBE0, HISS, with the search for lower states, in our DFT code, 3 runs (168 to 169 atoms): 43 to 55 s each on one H200.", "HSE06 relaxation and single point, in our DFT code, 3 runs (168 to 169 atoms): 24 to 32 s each on one H200.", "r²SCAN force constants by finite differences, in our DFT code, 3 runs (169 atoms): 283 to 443 s each on 8 vCPUs (AMD EPYC).", "the molecule H₂ in each method, in our DFT code (2 atoms): 47 s on one H200.", "rough r²SCAN relaxations of a search, in our DFT code, 26 runs (168 to 169 atoms): 160 to 2,616 s each on 4 vCPUs (AMD EPYC, Intel Xeon).", "single points in HSE06, DD-PBE0, HISS, with the search for lower states, in our DFT code (169 atoms): 41 s on one H100.", "HSE06 relaxation and single point, in our DFT code (169 atoms): 28 s on one H100.", "single points in r²SCAN, HSE06, DD-PBE0, HISS, with the search for lower states, in our DFT code (168 atoms): 124 s on one H200.", "single points in HSE06, with the search for lower states, in our DFT code (168 atoms): 39 s on one H200."]}